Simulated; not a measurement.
{"formula": "Pt2SnS6", "space_group": "C2/m", "property": "point defect", "of": {"defect": "Sb on Sn's site"}, "method": {"name": "r²SCAN+rVV10 supercell at one k-point, searched from several starting structures in PBEsol, corrected for its size, and set against HSE06's band edges", "program": "VASP 6.6.1, with our DFT code for the band edges and the permittivity, and pydefect 0.10.1 for the correction"}, "notes": ["Charges from +1 to −1 were calculated, in a supercell of 54 atoms whose images lie 10.7 Å apart. There, at one mean-value k-point, away from Γ, VASP relaxed ten defect structures with PBEsol, and then, with r²SCAN+rVV10, the best at each charge that the defect held. A relaxation stops, often at its first step in the second functional, once it is predicted to gain under 4 meV more in the first or 8 meV in the second, and that gain is counted. One that runs out of steps may have up to 50 meV left. The size correction (after Kumagai and Oba) uses a static permittivity of 6.4 to 16.0 by axis.", "The remaining notes are on the crystal's structure and ground state.", "The gap in r²SCAN+rVV10 is typically 20 to 30% too narrow, by our tests."], "caution": "Some of these results are doubtful; see the notes after them.", "values": {"host_band_gap_eV": 1.93, "stable_charges": [1, 0, -1], "transition_levels": [{"charges": "+1/0", "above_valence_band_eV": 1.38, "below_conduction_band_eV": 0.55}, {"charges": "0/-1", "above_valence_band_eV": 1.79, "below_conduction_band_eV": 0.14}], "formation_energy_with_fermi_level_at_valence_band_top_eV": {"+1": -0.86, "0": 0.51, "-1": 2.31}, "formation_energy_with_fermi_level_in_mid_gap_eV": 0.1, "growth_for_these_energies": {"favours_the_defect": "most", "chemical_potentials_from_elements_at_0_K_eV": {"Sb": -0.8, "Sn": -1.72}, "in_equilibrium_with": ["elemental S", "solid PtS₂ from the Materials Project", "solid Sb₂S₃ from the Materials Project"]}, "unpaired_electrons": {"+1": 0, "0": 1, "-1": 0}, "capture_of_a_carrier": {"charge_before": 0, "captures": "hole", "zero_phonon_line_eV": 1.38, "relaxation_energy_eV": 0.21, "mean_phonon_energy_meV": 34, "huang_rhys_factor": 6.0, "classical_barrier_to_nonradiative_capture_eV": 1.68, "emission_peak_if_radiative_eV": 1.17, "emission_width_at_300_K_eV": 0.26}}, "structure": {"cell": {"a": 11.417, "b": 3.579, "c": 9.937, "beta": 113.78}, "sites": [["Pt", "4i", 0.3312, 0, 0.6641], ["Sn", "2a", 0, 0, 0], ["S", "4i", 0.0165, 0, 0.2647], ["S", "4i", 0.3206, 0, 0.42], ["S", "4i", 0.3257, 0, 0.9016]], "relaxed_in": "r²SCAN+rVV10", "starting_structure": "a calculated one from the Alexandria database"}, "ground_state": {"method": "r²SCAN+rVV10", "program": "our DFT code", "energy_above_hull_meV_per_atom": 0, "magnetic_order": "none"}, "notes_on_the_results": {"notes": ["Aligned by the mean electrostatic potential, HSE06's valence-band top lies 0.27 eV below r²SCAN+rVV10's, and its conduction-band bottom 0.26 eV above r²SCAN+rVV10's, whose gap is 1.40 eV with the supercell's settings. These values leave out spin–orbit coupling, which widens the ground state's gap by 0.02 eV. Unless it is said below, a deep level stays put while those edges move, so its depth changes by that edge's shift.", "At a charge of +1, it has 6 S at 2.53 Å, where Sn had 6 S at 2.56 Å. At a charge of 0, with one unpaired electron and 77% of the atoms' spin on one Sb and six S, it has 6 S at 2.60 Å, where Sn had 6 S at 2.56 Å. At a charge of −1, it has 6 S at 2.65 to 2.69 Å, where Sn had 6 S at 2.56 Å.", "At a charge of 0 the defect can capture a hole from the valence-band top, which frees 1.38 eV. The atoms then move, by 1.3 amu^½ Å in mass-weighted distance, and give 0.21 eV to phonons, so the emission peaks at 1.17 eV. Of that relaxation, 0.04 eV is the correction for the cell's size, mostly for the ions' polarisation beyond it. The motion and its forces are only those within the cell. By the forces that set off that motion, the phonons' mean energy is 34 meV, and so the Huang–Rhys factor is 6.0. That makes the band 0.20 eV wide at half its height in the cold, and 0.26 eV at 300 K. The two states' parabolas cross 1.7 eV up, which is the classical barrier to capture without light. Any error in HSE06's gap passes into these energies. Stiff modes rule the phonons' mean energy, so the Huang–Rhys factor is a lower bound. In our tests in GaN, this method's emission peaks were 0.15 to 0.9 eV too low.", "These further numbers aren't settled. At a charge of 0 the search for a trapped electron found one that is bound by 0.54 eV, but only 20% of it lies on its leading atom. The distortion that traps the electron costs 0.21 eV, so that its light would peak at 1.18 eV.", "With the Fermi level less than 0.86 eV above the valence-band top its energy is below zero, so it would form until it had pushed the Fermi level back.", "The level (0/−1) lies inside r²SCAN's own conduction band, and would leave the gap if it moved with that edge to HSE06's. Only the nearest neighbours are listed, so longer bonds may be left out."], "on_the_method": {"known_error": "Twenty donors' levels were 0.15 eV from measured ones on average, but the seven deeper than 0.1 eV were 0.4 off and the worst 1.4; formation energies were 0.5 eV off for Schottky and Frenkel pairs, nearly all in halides, and a like calculation of neutral oxygen vacancies was 0.8 eV off."}}, "run_times": {"this_property": ["Our DFT code, r²SCAN single point, 2 runs (9 atoms): 9 s (54 k-points) and 17 s (240 k-points) on 4 vCPUs (AMD EPYC).", "Our DFT code, r²SCAN single point with band energies, 4 runs (9 atoms, 54 k-points): from 10 s (bands at 15 k-points) to 17 s (bands at 103 k-points) on 4 vCPUs (AMD EPYC), summing to 50 s.", "Our DFT code, HSE06 single point with band energies (9 atoms, 120 k-points, bands at 8 k-points): 2.9 min on 16 vCPUs (Intel Xeon).", "Our DFT code, r²SCAN single point with band energies (9 atoms, 135 k-points, bands at 4 k-points): 14 s on 4 vCPUs (Intel Xeon).", "Our DFT code, r²SCAN DFPT Γ-point phonons, permittivity and Born charges with their ground state (9 atoms, 120 k-points, further k-points of its own for the field's response): 1.8 min on 16 vCPUs (Intel Xeon).", "pydefect, finite-size charge corrections, 17 runs: 2 to 4 s each on 4 vCPUs (Intel Xeon), summing to 55 s.", "Its runs, timed or not, include those on the perfect crystal, and any on an element, but not those behind its hull of competing phases."]}}